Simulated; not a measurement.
{"formula": "ScCo6Ge6", "space_group": "P-62m", "property": "vacancy", "of": {"defect": "Sc vacancy", "charge": 0}, "method": {"name": "r²SCAN supercell, relaxed in a fixed cell", "program": "dft", "known_error": "In 25 pure metals the vacancy's energy was 0.3 eV from the measured one on average and up to 1.1 eV off; no alloy or metallic compound was checked, and of magnetic compounds only two oxides, whose O vacancies were 0.3 and 0.9 eV too high."}, "notes": ["The remaining notes are on the crystal's structure and ground state.", "r²SCAN puts the magnetic metals Cr, Fe and Co too low in energy beside many of their compounds, so one that has been made can seem unstable, most of all where that element is among its competing phases."], "caution": "Some of these results are doubtful; see the notes after them.", "values": {"formation_energy_with_its_atom_put_in_its_element_eV": null, "element_as": null, "change_of_net_moment_muB": null}, "structure": {"cell": {"a": 5.004, "c": 7.693}, "sites": [["Sc", "1a", 0, 0, 0], ["Co", "6i", 0.4746, 0, 0.2495], ["Ge", "2c", "1/3", "2/3", 0], ["Ge", "2d", "1/3", "2/3", 0.5], ["Ge", "2e", 0, 0, 0.3407]], "relaxed_in": "r²SCAN", "starting_structure": "a calculated one from the Materials Project"}, "ground_state": {"method": "r²SCAN", "program": "dft", "energy_above_hull_meV_per_atom": 31, "magnetic_order": "antiferromagnetic"}, "notes_on_the_results": {"notes": ["Another defect let the crystal relax to a form that is 4 meV per atom lower, so the crystal may be unstable, though in a metal so small a gain may come from the sampling of k-points.", "Its energy isn't settled. It changes the moments of atoms over 5.0 Å away by up to 0.7 μB, so the supercell has left the crystal's magnetic state. In a supercell of 104 atoms that repeats every 11.6 Å, the calculation gave 1.94 eV for the vacancy, against hcp Sc (space group P6_3/mmc, ferromagnetic in r²SCAN, unlike the real metal; the moments lower that metal by about 40 meV per Sc atom). A lone vacancy's energy in this crystal may be very different, so nothing here counts as a value. A learned potential (PET-OMat) gave DFT its first guess.", "The remaining notes are on the crystal's structure and ground state.", "The crystal's relaxation began in space group P6/mmm with 13 atoms in the primitive cell, and didn't keep that symmetry.", "DFT often gives a metal weak moments that the real one lacks, so this one's may not be real."]}, "run_times": {"this_property": ["The learned potential PET-OMat, relaxations of a supercell with a vacancy (103 atoms, 1 defect position): 37 s on 16 vCPUs (Intel Xeon).", "r²SCAN relaxation in a fixed cell, 2 runs (16 k-points, spin-polarised, 4 steps): 11 min (104 atoms) and 15 min (103 atoms) on 16 vCPUs (Intel Xeon).", "r²SCAN single point, 3 runs (spin-polarised): from 2.3 min (26 atoms, 64 k-points) to 8.4 min (103 atoms, 16 k-points) on 16 vCPUs (Intel Xeon), summing to 17 min.", "r²SCAN single point (103 atoms, 5×5×5 k-mesh, spin-polarised): 30 min on 32 vCPUs (Intel Xeon).", "Together these used 27 vCPU-hours.", "Its runs, timed or not, include those on the perfect crystal, but not any shared ones behind its element's energy."]}}